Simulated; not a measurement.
{"formula": "Li5CoN2Br", "space_group": "P4/mmm", "property": "band gap", "method": {"name": "HSE06, without phonons or spin–orbit coupling", "program": "dft", "known_error": "In our tests on 44 magnetic insulators of 3d metals, HSE06 missed the measured gap, mostly an edge of absorption, by 0.7 eV on average, and was usually too wide."}, "notes": ["Whether the gap is direct is judged in the zone of the magnetic cell, which is twice as large as the crystal's primitive cell and folds its bands.", "Excitations within a partly filled d shell can absorb light far below this gap.", "The remaining notes are on the crystal's structure and ground state.", "r²SCAN can choose the wrong magnetic order, or give one to a crystal that really has none.", "r²SCAN puts the magnetic metals Cr, Fe and Co too low in energy beside many of their compounds, so this crystal's energy above the hull may be too high."], "structure": {"cell": {"a": 4.071, "c": 7.641}, "sites": [["Li", "1a", 0, 0, 0], ["Li", "4i", 0, 0.5, 0.2598], ["Co", "1b", 0, 0, 0.5], ["N", "2g", 0, 0, 0.2685], ["Br", "1c", 0.5, 0.5, 0]], "relaxed_in": "r²SCAN", "starting_structure": "a calculated one from the Alexandria database"}, "values": {"band_gap_eV": 2.56, "gap_type": "direct", "least_direct_gap_eV": 2.56}, "ground_state": {"method": "r²SCAN", "program": "dft", "energy_above_hull_meV_per_atom": 6, "band_gap_eV": 1.06, "magnetic_order": "antiferromagnetic"}, "run_times": {"this_property": ["HSE06 single point with band energies (18 atoms, 32 k-points, bands at 3 k-points, spin-polarised): 54 s on 16 vCPUs (Intel Xeon)."]}}